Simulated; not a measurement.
{"formula": "MnFeO(BO3)", "space_group": "Pnma", "property": "magnetic ground state among collinear orders", "method": {"name": "r²SCAN+U (U = 1.7 eV on Mn and 2.5 eV on Fe)", "program": "dft", "known_error": "On oxides and halides with a U in our tests, it told rightly whether a magnet has a net moment or is an antiferromagnet in 158 of 184, missed measured ordered moments by 0.3 μB on average, and gave an order to 10 of 11 that really have none. Its competing phases and elements may have used any of our builds. Put on one zero, their energies agreed within 0.13 meV per atom in nine of ten, but about one magnetic run in fifty ended in another state."}, "notes": ["The moments are spins alone, and a site's is that within a sphere whose radius is about 0.4 of its atom's shortest bond.", "A label such as O1 counts that element's sites, in the structure's order.", "In our tests on oxides, the gap in r²SCAN with a U missed measured ones by 0.5 eV on average, and was about as often too wide as too narrow."], "caution": "Some of these results are doubtful; see the notes after them.", "values": {"magnetic_order": "ferrimagnetic", "kind_of_order_is_decided_in_this_method": true, "net_moment_μB_per_formula_unit": 0.0, "site_moments_μB": {"Mn": 4.13, "Fe": -3.97, "O1": -0.32, "O2": 0.03, "O4": -0.08}, "list_of_orders": [{"order": "the ground state's order (spins opposed in none of the Fe–Fe pairs at 2.98 Å, all of the Fe–Mn pairs at 3.35 Å and all at 5.77 Å)", "energy_meV_per_magnetic_atom": -68}, {"order": "spins opposed in none of the Fe–Fe pairs at 2.98 Å, half of the Fe–Mn pairs at 3.35 Å and none at 5.77 Å", "energy_meV_per_magnetic_atom": -63}, {"order": "spins opposed in half of the Fe–Fe pairs at 2.98 Å, half of the Fe–Mn pairs at 3.35 Å and all at 5.77 Å", "energy_meV_per_magnetic_atom": -63}, {"order": "spins opposed in all of the Fe–Fe pairs at 2.98 Å, none of the Fe–Mn pairs at 3.35 Å and none at 5.77 Å", "energy_meV_per_magnetic_atom": -42}, {"order": "parallel spins", "energy_meV_per_magnetic_atom": 0}]}, "structure": {"cell": {"a": 9.55, "b": 3.158, "c": 9.454}, "sites": [["Mn", "4c", 0.0977, 0.25, 0.1823], ["Fe", "4c", 0.116, 0.25, 0.564], ["B", "4c", 0.1733, 0.25, 0.8678], ["O", "4c", 0.0047, 0.25, 0.3842], ["O", "4c", 0.0325, 0.25, 0.8729], ["O", "4c", 0.2432, 0.25, 0.7387], ["O", "4c", 0.2495, 0.25, 0.994]], "relaxed_in": "r²SCAN+U (U = 1.7 eV on Mn and 2.5 eV on Fe)", "starting_structure": "a calculated one from the Materials Project"}, "ground_state": {"method": "r²SCAN+U", "program": "dft", "energy_above_hull_meV_per_atom": 10}, "notes_on_the_results": {"notes": ["By their coarse meshes of k-points, the list's energies can be several meV off.", "Spins are parallel out to 3.16 Å, and opposed in all of the Fe–Mn pairs at 3.35 Å and in all at 3.52 Å.", "This is the lowest state found from 53 collinear starts. The list's distances and energies, per Mn or Fe atom, are from rougher runs with fewer k-points, on the structure relaxed from parallel spins. With the two compared states relaxed and with the full k-points, this state lies 80 meV per Mn or Fe atom below parallel spins. The list leaves out further states, from −62 up."]}}